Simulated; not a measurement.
{"formula": "Fe7Ir", "space_group": "Im-3m", "property": "relaxed structure and formation energy", "method": {"name": "r²SCAN", "program": "dft", "known_error": "On magnetic metals in our tests, it missed measured formation enthalpies by 0.08 eV per atom and volumes by 2% on average."}, "notes": ["A learned potential took the relaxation's first steps, and DFT finished it. No distortion of lower symmetry was looked for, except any that an order of spins or orbitals brings, so the crystal may be unstable against one.", "The values with spin–orbit coupling rest on a further run, with no atom moved and the spins started along c. All the others leave it out.", "The hull is built from a list of measured and predicted phases of these elements, in the same method. Most of those were relaxed by a learned potential and then loosely by DFT, which in a few left the potential's cell as it was.", "In our tests the cohesive energies of 22 transition metals missed by 0.4 eV per atom on average, and a compound carries its elements' errors in proportion.", "The states at the Fermi level are averaged over about 0.1 eV.", "A label such as Fe1 counts that element's sites, in the structure's order.", "The formation energy is relative to ferromagnetic bcc Fe and fcc Ir.", "Our list of phases has no other structure of this formula, so none was compared.", "r²SCAN puts the magnetic metals Cr, Fe and Co too low in energy beside many of their compounds, so one that has been made can seem unstable, most of all where that element is among its competing phases. In our tests, the formation energies of CoSb, Co₂P, Zr₂Co, HfCo₂, FeGe, FeSi and Cr₃Si lay about 0.1 to 0.2 eV per atom above measured ones, but those of Pt's alloys with Cr or Fe (CrPt₃, FePt, FePt₃ and Fe₃Pt) lay about as far below.", "The magnetic orders were compared without spin–orbit coupling, which is strong on Ir, and can change which is lowest.", "r²SCAN can give a metal moments that are too large, or that the real one lacks, and can choose the wrong order."], "values": {"formation_energy_eV_per_atom": -0.096, "energy_above_hull_meV_per_atom": 0, "cohesive_energy_eV_per_atom": 5.07, "band_gap_eV": 0.0, "states_at_fermi_level_per_eV_per_atom": 0.72, "unenhanced_sommerfeld_coefficient_mJ_per_K2_per_mol_of_atoms": 1.69, "density_g_per_cm3": 9.89, "volume_Å3_per_atom": 12.23, "magnetic_order": "ferromagnetic", "kind_of_order_is_decided_in_this_method": true, "net_moment_μB_per_formula_unit": 19.96, "formation_energy_with_spin_orbit_eV_per_atom": -0.097, "band_gap_with_spin_orbit_eV": 0.0, "states_at_fermi_level_with_spin_orbit_per_eV_per_atom": 0.68, "dimensions_of_bonding": 3, "is_polar": false, "nearest_neighbours_Å": {"Fe–Fe": 2.51, "Fe–Ir": 2.51}, "neighbours": {"Fe1": "12 Fe (8 at 2.51 and 4 at 2.90 Å) and 2 Ir at 2.90 Å", "Fe2": "2 Ir at 2.51 Å and 12 Fe (6 at 2.51 and 6 at 2.90 Å)", "Ir": "14 Fe (8 at 2.51 and 6 at 2.90 Å)"}, "lowest_mixture_of_other_formulas": [{"formula": "Fe15Ir", "space_group": "Pm-3m", "share_of_atoms": 0.5, "formation_energy_eV_per_atom": -0.048, "structure_is_by_analogy": true}, {"formula": "Fe13Ir3", "space_group": "P4/mmm", "share_of_atoms": 0.5, "formation_energy_eV_per_atom": -0.133, "structure_is_by_analogy": true}], "energy_above_that_mixture_meV_per_atom": -5}, "structure": {"cell": {"a": 5.806}, "sites": [["Fe", "6b", 0, 0.5, 0.5], ["Fe", "8c", 0.25, 0.25, 0.25], ["Ir", "2a", 0, 0, 0]], "relaxed_in": "r²SCAN", "before_relaxation": {"source": "a calculated one, made by putting other elements into a structure from the Materials Project or the Crystallography Open Database and relaxing it with the learned potential PET-OMat", "space_group": "Im-3m", "cell": {"a": 5.805}, "sites": [["Fe", "6b", 0, 0.5, 0.5], ["Fe", "8c", 0.25, 0.25, 0.25], ["Ir", "2a", 0, 0, 0]]}}, "notes_on_the_results": {"notes": ["The relaxed crystal is itself among the listed phases, one built by analogy with a form of Fe₇Co."]}, "run_times": {"relaxation_and_ground_state": ["r²SCAN single point, 12 runs: from 4 s (8 atoms, 8×8×8 k-mesh, light settings) to 6.4 min (8 atoms, 8×8×8 k-mesh, spin-polarised, light settings) on 4 vCPUs (AMD EPYC), summing to 14 min.", "r²SCAN single point, 3 runs (spin-polarised): from 17 s (16 atoms, 256 k-points, light settings) to 42 s (16 atoms, 500 k-points) on 16 vCPUs (AMD EPYC), summing to 79 s.", "r²SCAN relaxation, 3 runs (spin-polarised): from 13 s (8 atoms, 8×8×8 k-mesh, 4 steps) to 2.4 min (16 atoms, 240 k-points, 8 steps) on 16 vCPUs (AMD EPYC), summing to 4.0 min.", "r²SCAN single point with band energies (8 atoms, 10×10×10 k-mesh, bands at 96 k-points, spin-polarised): 20 s on 16 vCPUs (AMD EPYC).", "r²SCAN single point with density of states (8 atoms, 6×6×6 k-mesh, 12×12×12 k-mesh for the density of states, spin-polarised): 38 s on 4 vCPUs (AMD EPYC).", "r²SCAN+SOC single point with density of states (8 atoms, 6×6×6 k-mesh, 12×12×12 k-mesh for the density of states): 56 s on 16 vCPUs (AMD EPYC).", "Together these used 2.7 vCPU-hours."]}}